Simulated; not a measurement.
{"formula": "KYbSe2", "space_group": "R-3m", "property": "electric field gradients and quadrupole couplings", "method": {"name": "r²SCAN+rVV10", "program": "dft", "known_error": "In our tests on 74 crystals, none a known magnet or with a U, 83 quadrupole couplings lay typically 10% from the measured ones, but small ones can be far off, and in four salts with nearly degenerate d orbitals Fe's Mössbauer splittings were mostly 1.6 to 3 times too large."}, "notes": ["The gradients are for atoms at rest. Vzz is the tensor's principal value of largest size. A coupling is the size of eQVzz/h, for the isotope's tabulated quadrupole moment Q (Stone, IAEA, INDC(NDS)-0833, 2021).", "Spin–orbit coupling is left out, which can move the gradients at and beside Yb. In our tests it moved some heavy elements' by next to nothing, and Bi's in Bi₂Se₃ by over half.", "The gradients are those of the magnetic state, whose order, uneven filling of the orbitals or slight distortion can give a site a gradient or an asymmetry that the structure's symmetry forbids. Where it makes a site's atoms differ, the largest is given. An NQR line leaves out the hyperfine field of that order, which would split it.", "The remaining notes are on the crystal's structure and ground state.", "r²SCAN binds trivalent Yb too weakly, by about 0.6 eV for each Yb atom beyond its usual error, and divalent YbCl₂ by 0.4, in our tests against measurement. It also puts Yb's filled 4f levels too high, which narrows the gap of a compound of divalent Yb or closes it.", "r²SCAN+rVV10 can give a metal moments that are too large, or that the real one lacks, and can choose the wrong order."], "caution": "Some of these results are doubtful; see the notes after them.", "structure": {"cell": {"a": 4.158, "c": 22.481}, "sites": [["K", "3a", 0, 0, 0], ["Yb", "3b", 0, 0, 0.5], ["Se", "6c", 0, 0, 0.2346]], "relaxed_in": "r²SCAN+rVV10", "starting_structure": "a measured one from the Crystallography Open Database"}, "values": {"sites": {"K": {"Vzz_1e21_V_per_m2": -1.56, "asymmetry": 0.01, "Vzz_axis": "along c", "isotope": "39K", "quadrupole_coupling_size_MHz": 2.28, "highest_NQR_line_MHz": 1.14}, "Yb": {"Vzz_1e21_V_per_m2": null}, "Se": {"Vzz_1e21_V_per_m2": 2.0, "asymmetry": 0.11}}}, "ground_state": {"method": "r²SCAN+rVV10", "program": "dft", "energy_above_hull_meV_per_atom": 0, "magnetic_order": "antiferromagnetic"}, "notes_on_the_results": {"notes": ["In 10²¹ V/m², Vzz comes out as +0.67 (asymmetry 0.16) at Yb. That isn't given as a value, since the f shell may be partly filled, and this calculation can't be relied on for which of its orbitals are filled.", "At Se, a coarser mesh of k-points may change the gradient by up to a quarter, or by 0.04 × 10²¹ V/m² where it is small.", "The remaining notes are on the crystal's structure and ground state.", "With an open 4f shell on Yb, the crystal may really have a gap: in our tests r²SCAN left none in NaYbS₂, to which HSE06 gave 2.2 eV."]}, "run_times": {"this_property": ["r²SCAN+rVV10 single point with electric field gradients, 2 runs (8 atoms, spin-polarised): 99 s (972 k-points) and 2.9 min (1,920 k-points) on 16 vCPUs (AMD EPYC)."]}}